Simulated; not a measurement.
{"formula": "AlRuF6", "space_group": "R-3", "property": "Bader charges", "method": {"name": "r²SCAN, with Bader's analysis of the density", "program": "our DFT code", "known_error": "In our tests on over 100 crystals, our DFT code's and VASP's mean charges of an element differed by 0.01 e in the median, and by about 0.3 e at most, in perchlorates, where our DFT code's match a calculation with all the electrons."}, "notes": ["A Bader charge is not an oxidation state: in a salt it's usually smaller, and in an alloy it also counts how the atoms share the space.", "Our own script averages the atoms' charges, and gives any maximum of the density on a bond between two like atoms of a non-metal or metalloid to those atoms.", "The remaining notes are on the crystal's structure and ground state.", "r²SCAN can choose the wrong magnetic order, or give one to a crystal that really has none."], "caution": "The crystal's structure or ground state is in some doubt; see the notes after the results.", "structure": {"cell": {"a": 4.91, "c": 13.132}, "sites": [["Al", "3a", 0, 0, 0], ["Ru", "3b", 0, 0, 0.5], ["F", "18f", 0.0201, 0.3787, 0.7456]], "relaxed_in": "r²SCAN", "starting_structure": "a calculated one from the Alexandria database"}, "values": {"mean_charges_e": {"Al": 2.65, "Ru": 1.9, "F": -0.76}, "mean_basin_volumes_Å3": {"Al": 3.0, "Ru": 12.0, "F": 12.7}}, "ground_state": {"method": "r²SCAN", "program": "our DFT code", "energy_above_hull_meV_per_atom": 43, "magnetic_order": "ferromagnetic", "kind_of_order_is_decided_in_this_method": false}, "notes_on_the_results": {"notes": ["The remaining notes are on the crystal's structure and ground state.", "The magnetic order is undecided, since the lowest states are too close to rank with confidence.", "Without a U, the gap in r²SCAN of a compound with moments on an open d shell can be several times too narrow.", "The ground state leaves out spin–orbit coupling, which is strong on Ru, and can change or remove the moments, and with them the order and any gap."]}, "run_times": {"this_property": ["Our DFT code, r²SCAN single point with Bader charges (8 atoms, 8×8×8 k-mesh, spin-polarised): 32 s on 4 vCPUs (AMD EPYC)."]}}